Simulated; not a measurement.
{"formula": "BiCuOSe", "space_group": "P4/nmm", "property": "relaxed structure and ground state", "method": {"name": "r²SCAN", "program": "VASP 6.6.1", "in_general": "The crystal is relaxed with density functional theory in VASP, a plane-wave PAW code, using r²SCAN, a meta-GGA functional, with spin. DFT starts from a learned potential's guess (PET-MAD or PET-OMat) where that lies near the starting structure, and from the starting structure too where the guess goes far. A few collinear magnetic orders are tried wherever a moment survives, and the relaxation keeps the starting symmetry unless such an order lowers it. All this is at 0 K, for perfectly ordered crystals, without zero-point energy, spin–orbit coupling, a Hubbard U or long-range dispersion forces. VASP gives the energies, forces and stresses, and our own optimiser moves the atoms and the cell, with the stress corrected for the finite cutoff.", "caveats": ["Spin–orbit coupling, which is left out, may narrow or close this gap. In our tests on 266 insulators with bismuth, pooled over methods from PBE and r²SCAN to hybrids and G₀W₀, it took 0.45 eV off the gap in the median, and up to 1.7."]}, "structure": {"origin_choice": 2, "cell": {"a": 3.918, "c": 9.03}, "sites": [["Bi", "2c", 0.25, 0.25, 0.361], ["Cu", "2a", 0.75, 0.25, 0], ["O", "2b", 0.75, 0.25, 0.5], ["Se", "2c", 0.25, 0.25, 0.8279]], "relaxed_in": "r²SCAN", "starting_structure": "a calculated one from the Materials Project", "before_relaxation": {"space_group": "P4/nmm", "origin_choice": 2, "cell": {"a": 3.95, "c": 9.068}, "sites": [["Bi", "2c", 0.25, 0.25, 0.3602], ["Cu", "2a", 0.75, 0.25, 0], ["O", "2b", 0.75, 0.25, 0.5], ["Se", "2c", 0.25, 0.25, 0.8272]]}}, "values": {"volume_Å3_per_atom": 17.33, "density_g_per_cm3": 8.8, "formation_energy_eV_per_atom": -0.724, "cohesive_energy_eV_per_atom": 3.6, "band_gap_eV": 0.55, "least_direct_gap_eV": 0.62, "magnetic_order": "none"}, "notes_on_the_results": {"notes": ["Relaxed BiCuOSe: space group P4/nmm, 8 atoms in the primitive cell, 17.33 Å³ per atom, 8.80 g/cm³", "Neighbours: Bi has 4 O at 2.33 Å and 4 Se at 3.25 Å. Cu has 4 Se at 2.50 Å and 4 Cu at 2.77 Å [CuSe₄ tetrahedron, angles 103 to 113°]. O has 4 Bi at 2.33 Å. Se has 4 Cu at 2.50 Å and 4 Bi at 3.25 Å. The shortest Bi–Bi distance is 3.74 Å and Bi–Cu 3.80 Å.", "The strongest bonds, judged by their lengths, form layers, but the longer bonds between those, of which the shortest is Bi–Se at 3.25 Å, add up to enough for the network to count as three-dimensional.", "Formation energy: −0.724 eV per atom, from rhombohedral Bi (space group R-3m), fcc Cu (space group Fm-3m), O₂ molecules and trigonal Se (space group P3_121).", "Magnetism: no moments survive from a start with parallel spins.", "Band gap (r²SCAN): 0.55 eV, indirect, from a point near k = (0.19, 0.17, 0.04) to Z. The least direct gap is 0.62 eV, at Z. Spin–orbit coupling, which is left out, may narrow or close this gap. In our tests on 266 insulators with bismuth, pooled over methods from PBE and r²SCAN to hybrids and G₀W₀, it took 0.45 eV off the gap in the median, and up to 1.7. Here k is in the reciprocal axes of the conventional cell."]}, "run_times": {"this_calculation": ["VASP, r²SCAN single point, 2 runs (8 atoms): 75 s (144 k-points) and 80 s (32 k-points, spin-polarised, light settings) on 4 vCPUs (Intel Xeon).", "The learned potential PET-OMat, finite-difference Hessian to precondition DFT's relaxation, 2 runs (8 atoms): 7 to 9 s each on 4 vCPUs (Intel Xeon).", "VASP, r²SCAN relaxation, 2 runs (8 atoms, 3 steps): 3.8 min (72 k-points) and 6.5 min (144 k-points) on 4 vCPUs.", "VASP, r²SCAN single point with band energies (8 atoms, 144 k-points, bands at 146 k-points): 7.2 min on 4 vCPUs (AMD EPYC).", "Together these used 81 vCPU-minutes."]}}